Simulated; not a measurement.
{"formula": "KAgYCl6", "space_group": "C2", "property": "effective masses", "method": {"name": "r²SCAN+rVV10 without spin–orbit coupling or phonons, as the bare bands' conductivity masses, averaged over each edge's carriers at 300 K", "program": "The DFT code and BoltzTraP2 26.3.1"}, "notes": ["A carrier's mass is the harmonic mean over directions.", "The distance to the next band is the least at one k-point, among the states within 0.1 eV of the edge.", "The moments are held in their order, which a real crystal may have lost at 300 K. Another order, even of nearly the same energy, can halve or double a heavy mass.", "Values are capped at 50 mₑ. A heavier mass is only rough, and the interpolation's noise can make it far too light.", "The remaining notes are on the crystal's structure and ground state.", "Without a U, the gap in r²SCAN+rVV10 of a compound with moments on an open d shell can be several times too narrow.", "r²SCAN+rVV10 can choose the wrong magnetic order, or give one to a crystal that really has none."], "caution": "Some of these results are doubtful; see the notes after them.", "values": {"electron_mass_mₑ": 21, "electron_masses_by_direction_mₑ": {"along b": 9.2, "at 2° from a": 31, "at 2° from the normal to the ab plane": "over 50"}, "electron_density_of_states_mass_mₑ": 13, "effective_density_of_conduction_states_at_300_K_per_cm3": 1.2e+21, "distance_to_the_next_conduction_band_of_its_spin_eV": 4.15, "hole_mass_mₑ": 7.8, "hole_masses_by_direction_mₑ": {"along b": 3.0, "along a": 20, "normal to the ab plane": "over 50"}, "hole_density_of_states_mass_mₑ": 6.4, "effective_density_of_valence_states_at_300_K_per_cm3": 4e+20, "distance_to_the_next_valence_band_of_its_spin_eV": 0.14}, "structure": {"cell": {"a": 7.057, "b": 11.213, "c": 6.675, "beta": 94.27}, "sites": [["K", "2a", 0, 0, 0], ["Ag", "2b", 0, 0.3204, 0.5], ["Y", "2b", 0, 0.6658, 0.5], ["Cl", "4c", 0.1253, 0.48, 0.7282], ["Cl", "4c", 0.1796, 0.803, 0.7558], ["Cl", "4c", 0.1846, 0.1671, 0.7002]], "relaxed_in": "r²SCAN+rVV10", "starting_structure": "a calculated one from the Alexandria database"}, "ground_state": {"method": "r²SCAN+rVV10", "program": "dft", "energy_above_hull_meV_per_atom": 51, "magnetic_order": "antiferromagnetic", "kind_of_order_is_decided_in_this_method": false}, "notes_on_the_results": {"notes": ["Electrons: 9.15 mₑ along b, 30.9 at 2° from a and 560 at 2° from the normal to the ab plane, with a harmonic mean of 20.9. Their density-of-states mass, with all bands and valleys, is 13.3 mₑ. At the edge's own wavevector, the next band of its spin lies 4.41 eV higher. Among the states within 0.1 eV of the edge, that vertical distance falls to about 4.15 eV.", "Holes: 3.03 mₑ along b, 20.4 along a and 350 normal to the ab plane, with a harmonic mean of 7.84. Their density-of-states mass, with all bands and valleys, is 6.38 mₑ. At the edge's own wavevector, the next band of its spin lies 0.23 eV lower. Among the states within 0.1 eV of the edge, that vertical distance falls to about 0.14 eV.", "The gap of these bands, 0.65 eV, is well under HSE06's, 1.62, so their edges may be other states than the real ones, or have other shapes.", "The magnetic cell is twice as large as the crystal's primitive cell. That folds the bands, so the next band can be the same one, brought from another wavevector.", "The remaining notes are on the crystal's structure and ground state.", "The magnetic order is undecided, since the lowest states are too close to rank with confidence.", "The gap depends on the order: in r²SCAN+rVV10 and on the same k-points, another state, with a net moment of 1.0 μB per formula unit, has a gap that is 0.08 eV narrower."], "on_the_method": {"known_error": "We have no test on magnets or on bands as narrow as its electrons' and holes', whose masses depend strongly on the functional, and whose real carriers often hop as small polarons."}}, "run_times": {"this_property": ["r²SCAN+rVV10 single point with band energies, 5 runs (18 atoms, 96 k-points, spin-polarised): from 28 s (bands at 1 k-point) to 4.8 min (bands at 320 k-points) on 16 vCPUs (Intel Xeon), summing to 13 min.", "BoltzTraP2, band interpolation and Boltzmann transport (18 atoms, 8 bands, 207 irreducible k-points): 2 s on 4 vCPUs (AMD EPYC).", "Together these used 3.6 vCPU-hours."]}}